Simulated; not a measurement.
{"formula": "Sr2RuCu3Ge4", "space_group": "P-4m2", "property": "electric field gradients and quadrupole couplings", "method": {"name": "r²SCAN", "program": "dft", "known_error": "In our tests on 74 crystals, none a known magnet or with a U, 83 quadrupole couplings lay typically 10% from the measured ones, but small ones can be far off, and in four salts with nearly degenerate d orbitals Fe's Mössbauer splittings were mostly 1.6 to 3 times too large."}, "notes": ["The gradients are for atoms at rest. Vzz is the tensor's principal value of largest size. A coupling is the size of eQVzz/h, for the isotope's tabulated quadrupole moment Q (Stone, IAEA, INDC(NDS)-0833, 2021). A site's number counts its element's sites in the structure's order.", "The gradients are those of the magnetic state, whose order, uneven filling of the orbitals or slight distortion can give a site a gradient or an asymmetry that the structure's symmetry forbids. Where it makes a site's atoms differ, the largest is given. An NQR line leaves out the hyperfine field of that order, which would split it."], "caution": "Some of these results are doubtful; see the notes after them.", "values": {"sites": {"Sr": {"Vzz_1e21_V_per_m2": -0.9, "asymmetry": 0.42, "isotope": "87Sr", "quadrupole_coupling_size_MHz": 6.67, "highest_NQR_line_MHz": 1.1}, "Ru": {"Vzz_1e21_V_per_m2": -4.2, "asymmetry": 0.0, "isotope": "101Ru", "quadrupole_coupling_size_MHz": 46.7, "highest_NQR_line_MHz": 14.0}, "Cu1": {"Vzz_1e21_V_per_m2": 2.64, "asymmetry": 0.0, "Vzz_axis": "along c", "isotope": "63Cu", "quadrupole_coupling_size_MHz": 14.1, "highest_NQR_line_MHz": 7.03}, "Cu2": {"Vzz_1e21_V_per_m2": -0.68, "asymmetry": 0.12, "Vzz_axis": "along c (towards a neighbouring Ge)", "isotope": "63Cu", "quadrupole_coupling_size_MHz": 3.64, "highest_NQR_line_MHz": 1.82}, "Ge1": {"Vzz_1e21_V_per_m2": -12.8, "asymmetry": 0.0, "isotope": "73Ge", "quadrupole_coupling_size_MHz": 60.5, "highest_NQR_line_MHz": 10.1}, "Ge2": {"Vzz_1e21_V_per_m2": -12.7, "asymmetry": 0.0, "isotope": "73Ge", "quadrupole_coupling_size_MHz": 60.1, "highest_NQR_line_MHz": 10.0}, "Ge3": {"Vzz_1e21_V_per_m2": -4.56, "asymmetry": 0.96, "isotope": "73Ge", "quadrupole_coupling_size_MHz": 21.6, "highest_NQR_line_MHz": 3.32}}}, "structure": {"cell": {"a": 4.227, "c": 10.36}, "sites": [["Sr", "2g", 0, 0.5, 0.2535], ["Ru", "1a", 0, 0, 0], ["Cu", "1b", 0.5, 0.5, 0], ["Cu", "2g", 0, 0.5, 0.6301], ["Ge", "1c", 0.5, 0.5, 0.5], ["Ge", "1d", 0, 0, 0.5], ["Ge", "2g", 0, 0.5, 0.8759]], "relaxed_in": "r²SCAN", "starting_structure": "a calculated one from the Alexandria database"}, "ground_state": {"method": "r²SCAN", "program": "dft", "energy_above_hull_meV_per_atom": 67, "magnetic_order": "antiferromagnetic"}, "notes_on_the_results": {"notes": ["By Löwdin's projections, Cu1's d orbitals hold 9.68 electrons, and dxy + dx²−y² − (dxz + dyz)/2 − dz² is −0.02, with z along the axis of Vzz; Cu2's d orbitals hold 9.69 electrons, and dxy + dx²−y² − (dxz + dyz)/2 − dz² is −0.02, with z along the axis of Vzz. These counts move charge from anions to cations, so they compare only between sites with like neighbours, and to about 0.03 electron. A positive imbalance makes Vzz more positive, but uneven p orbitals, which aren't counted, often outweigh it.", "At Sr, Ru, Ge1, Ge2 and Ge3, a coarser mesh of k-points may change the gradient by up to a quarter, or by 0.04 × 10²¹ V/m² where it is small.", "Where the asymmetry is near 1, Vzz's sign and axis say little.", "The remaining notes are on the crystal's structure and ground state.", "Only some starts reach its moments, and DFT often gives such a metal moments that the real one lacks, so this one's may not be real.", "The ground state leaves out spin–orbit coupling, which is strong on Ru, and can change or remove the moments, and with them the order and any gap."]}, "run_times": {"this_property": ["r²SCAN single point with electric field gradients, 2 runs (20 atoms, spin-polarised): 1.8 min (243 k-points) and 2.4 min (512 k-points) on 16 vCPUs (AMD EPYC).", "r²SCAN single point (20 atoms, 243 k-points, spin-polarised): 1.8 min on 16 vCPUs (AMD EPYC).", "Together these used 95 vCPU-minutes."]}}